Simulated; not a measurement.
{"title": "The resistivity that dilute N adds to ZrSi", "method": "Plane-wave PAW DFT in our DFT code, at 570 eV with a Fermi–Dirac smearing of 0.1 eV. In a small cell of 64 sites, r²SCAN relaxed each defect from one or more shaken starts with no symmetry, and the lowest end was searched for lower electronic and magnetic states in each functional but LAK, which is run without spin, and only where r²SCAN finds no moment. A moment that gains under 0.01 eV is dropped. That form, and up to two within 0.2 eV of it, were then relaxed with their symmetry held in a large cell of 192 sites at the crystal's own lattice, which chose between them. The resistivity is that of a lone defect in the infinite metal, to all orders in the large cell's self-consistent potential (on 3×3×3 k-points), and is averaged over its equivalent sites and orientations. One at.% is one defect for each 100 of the crystal's atoms. At the Zr site, a separate search in that small cell began with the guest in holes beside the empty site, or in the place of an unlike neighbour that had moved onto it. A few of its lowest new ends were further starts, and were ranked in the large cell too. One is taken if it's lower by about 0.02 eV or more. PBEsol, RPBE and LAK take the same structure, scaled to their own volume of the crystal. It's the cold, dilute limit, with no phonons, clusters or Kondo effect, and with no spin–orbit coupling unless that is named.", "our tests": "In our r²SCAN tests on about ten symmetric defects in six good metals, a denser mesh or a smearing of 0.04 eV changed the resistivity by at most 2%, and a cell of half the size by at most 4% (or 5% for one very weak scatterer). On 28 impurities' places, about twice as many fresh starts of the same kinds found nothing lower by more than about 0.01 eV, but other kinds of start often did. The functionals' spread is no bound on the error. Every guest between the sites also had a separate search, which began with it in a host atom's place. That found a lower form for about one in twelve, all in compounds, and their records give that form or tell of it. About half of all the guests between the sites also had a wider search in VASP, which led to a form lower than ours for about 4% of them, so some of the rest probably have one too. Where H, B, C, N, O, F, P, S, Cl or Ar stands for a host atom, it was also searched from farther off that site. That found a lower form or pair at about one site in five, as their records say. Other guests had that search only in a few roomy hosts. About 600 of the searched sites also had a wider search in VASP, which led to a still lower form or pair at about 4% of them, so some of the rest probably have one too.", "lab check": "This method passed its lab check on elemental metals. The main method differed from the measured residual resistivities of 67 solutes and vacancies, in 12 elemental metals, by 30% on average, where our limit for passing is 35%. The 6 vacancies were off by a factor of 1.6 on average (5 too high), and the 12 solutes in cobalt by a factor of 1.6 on average (11 too low). The worst was a magnetic solute, too low by a factor of 4.9 in r²SCAN, but within a quarter in three other functionals. The main method differed from 6 less certain values, among them Ru's only two, by a factor of 2.3 on average. We found no measurement for Rh, Ir or a compound.", "host": {"formula": "ZrSi", "structure": "CrB type", "space group": "Cmcm (63)", "a, b and c in r²SCAN, Å": [3.769, 9.945, 3.76]}, "defects": [{"defect": "N between the sites", "the added resistivity in the dilute limit, in µΩ·cm per at.%, as a mean over directions": {"r²SCAN": 47.6, "PBEsol": 47.2, "RPBE": 47.8, "LAK": 46.9}, "the methods' range, as % of their mean": 2, "that resistivity along each axis, in r²SCAN": {"a": 62.9, "b": 47.8, "c": 32.1}, "that resistivity from the small cell, in r²SCAN": {"relaxed": 46.4}, "the relaxed defect, in r²SCAN": {"nearest atoms' distances from it, Å (and those of their sites in the perfect crystal)": ["2 Zr at 2.11 (2.08)", "2 Zr at 2.16 (2.23)", "2 Si at 2.55 (2.44)"], "largest move of a host atom, Å": 0.16, "swelling of the crystal at a fixed number of sites, Å³, from the stress": 8.2, "Bader charge, e": -1.66, "host atoms' median Bader charges, e": {"Zr": 1.33, "Si": -1.33}}, "search": {"starts": 7, "of which ended in this form": 3, "next lowest ends, in r²SCAN": [{"eV higher, in the large cell": 0.03, "nearest atoms": {"Si": 1, "Zr": 4}, "shortest distance, Å": 2.05}, {"eV higher, in the small cell": 0.69, "nearest atoms": {"Si": 2, "Zr": 3}, "shortest distance, Å": 1.83}, {"eV higher, in the small cell": 0.79, "nearest atoms": {"Si": 2}, "shortest distance, Å": 1.7}]}, "doubts": ["Some of these results are doubtful; see the notes after them."], "notes_on_the_results": {"doubts": ["Another form lies within 0.04 eV, and may be the real one."]}}, {"defect": "N bound to a vacancy on the Zr site", "the added resistivity in the dilute limit, in µΩ·cm per at.%, as a mean over directions": {"r²SCAN": 76.0, "PBEsol": 71.3, "RPBE": 74.9, "LAK": 77.7}, "the methods' range, as % of their mean": 9, "that resistivity along each axis, in r²SCAN": {"a": 90.6, "b": 82.3, "c": 55.1}, "that resistivity from the small cell, in r²SCAN": {"relaxed": 78.9, "with the host's atoms left on their sites": 82.4}, "the relaxed defect, in r²SCAN": {"nearest atoms' distances from it, Å (and those of their sites in the perfect crystal)": ["2 Si at 1.92 (2.19)", "1 Zr at 2.19 (2.08)"], "largest move of a host atom, Å": 0.36, "distance from the site's middle, Å": 1.79, "swelling of the crystal at a fixed number of sites, Å³, from the stress": -1.2, "Bader charge, e": -2.02, "host atoms' median Bader charges, e": {"Zr": 1.33, "Si": -1.33}}, "search": {"starts": 11, "of which ended in this form": 1, "next lowest ends, in r²SCAN": [{"eV higher, in the large cell": 0.39, "nearest atoms": {"Si": 2, "Zr": 1}, "shortest distance, Å": 1.77}, {"eV higher, in the large cell": 0.57, "nearest atoms": {"Si": 1}, "shortest distance, Å": 1.7}, {"eV higher, in the small cell": 1.47, "nearest atoms": {"Si": 2, "Zr": 1}, "shortest distance, Å": 1.77}]}}, {"defect": "N bound to a vacancy on the Si site", "the added resistivity in the dilute limit, in µΩ·cm per at.%, as a mean over directions": {"r²SCAN": 29.6, "PBEsol": 27.8, "RPBE": 28.8, "LAK": 31.2}, "the methods' range, as % of their mean": 12, "that resistivity along each axis, in r²SCAN": {"a": 33.8, "b": 32.5, "c": 22.5}, "that resistivity from the small cell, in r²SCAN": {"relaxed": 30.7, "with the host's atoms left on their sites": 27.1}, "the relaxed defect, in r²SCAN": {"nearest atoms' distances from it, Å (and those of their sites in the perfect crystal)": ["1 Zr at 2.03 (1.87)", "4 Zr at 2.40 (2.67)"], "largest move of a host atom, Å": 0.27, "distance from the site's middle, Å": 0.89, "swelling of the crystal at a fixed number of sites, Å³, from the stress": -2.5, "Bader charge, e": -1.72, "host atoms' median Bader charges, e": {"Zr": 1.33, "Si": -1.33}}, "search": {"starts": 7, "of which ended in this form": 6, "next lowest ends, in r²SCAN": [{"eV higher, in the small cell": 1.21, "nearest atoms": {"Si": 1}, "shortest distance, Å": 1.81}]}}], "where it sits": {"about": "Each place's energy over the lowest one's, in eV, with any host atom that it replaces returned to the crystal. Vibrations are left out, and this doesn't say how much dissolves. The energies depend on the host's chemical potentials, and are given at the two outer bounds, where one of its own point defects costs nothing. A compound that forms a second phase first can stop an eV or more short of either. A functional is left out if those defects lack it, or if in it they would form by themselves. A place that is lowest at both bounds is lowest at any composition, and otherwise these don't settle it.", "at the bound that is rich in Zr": {"between the sites": {"r²SCAN": 2.3, "PBEsol": 2.24, "RPBE": 2.12}, "bound to a vacancy on the Zr site": {"r²SCAN": 6.4, "PBEsol": 6.6, "RPBE": 5.9}, "bound to a vacancy on the Si site": {"r²SCAN": 0.0, "PBEsol": 0.0, "RPBE": 0.0}}, "at the bound that is rich in Si": {"between the sites": {"r²SCAN": 0.0, "PBEsol": 0.0, "RPBE": 0.0}, "bound to a vacancy on the Zr site": {"r²SCAN": 0.21, "PBEsol": 0.47, "RPBE": 0.28}, "bound to a vacancy on the Si site": {"r²SCAN": 1.6, "PBEsol": 1.64, "RPBE": 1.39}}, "halfway between those": {"between the sites": {"r²SCAN": 0.35, "PBEsol": 0.3, "RPBE": 0.36}, "bound to a vacancy on the Zr site": {"r²SCAN": 2.51, "PBEsol": 2.71, "RPBE": 2.39}, "bound to a vacancy on the Si site": {"r²SCAN": 0.0, "PBEsol": 0.0, "RPBE": 0.0}}}, "series": ["The resistivity of N between the sites in conductors for wiring", "The resistivity of foreign atoms between the sites of ZrSi", "The resistivity of N in place of an atom in conductors for wiring", "The resistivity of foreign atoms on the Zr site of ZrSi", "The resistivity of foreign atoms on the Si site of ZrSi"], "structures, in r²SCAN": {"crystal": {"primitive vectors, Å": [[0.0, 0.0, -3.7602], [-3.7694, 0.0, 0.0], [-1.8847, 4.9725, 0.0]], "atoms, Å": ["Zr -1.8847 3.5296 -0.9401", "Zr -3.7694 1.4429 -2.8202", "Si -1.8847 0.7749 -0.9401", "Si -3.7694 4.1976 -2.8202"], "supercell, in primitive vectors": [[0, -4, 0], [3, 1, 2], [-3, 1, 2]]}, "N between the sites": {"place in the crystal, Å": [-3.769, 2.647, -0.94], "nearest atoms, from there": ["N 0 0 0", "Zr -1.926 0.863 0", "Zr 1.926 0.863 0", "Zr 0 -1.193 -1.807", "Zr 0 -1.193 1.807", "Si 0 1.66 -1.935", "Si 0 1.66 1.935", "Si -1.984 -1.997 0", "Si 1.984 -1.997 0", "Si 0 3.165 0", "Zr 0 -4.087 0", "Zr -1.886 0.891 -3.749", "Zr 1.886 0.891 -3.749", "Zr -1.886 0.891 3.749", "Zr 1.886 0.891 3.749", "Si 1.904 -3.46 1.896", "Si -1.904 -3.46 1.896", "Si 1.904 -3.46 -1.896", "Si -1.904 -3.46 -1.896", "Zr -3.773 -1.203 -1.882", "Zr 3.773 -1.203 -1.882", "Zr -3.773 -1.203 1.882", "Zr 3.773 -1.203 1.882", "Si -3.794 1.552 -1.89", "Si 3.794 1.552 -1.89", "Si -3.794 1.552 1.89", "Si 3.794 1.552 1.89"]}, "N bound to a vacancy on the Zr site": {"place of the site that lost its atom, Å": [-1.885, 3.53, -0.94], "nearest atoms, from there": ["N -1.738 -0.444 0", "Si -1.675 0.611 -1.597", "Si -1.675 0.611 1.597", "Si 1.808 0.645 -1.813", "Si 1.808 0.645 1.813", "Si 0.099 -2.815 0", "Si 1.882 2.219 0", "Si -1.871 2.42 0", "Zr -1.877 -2.074 -1.756", "Zr -1.877 -2.074 1.756", "Zr 1.906 -2.102 -1.882", "Zr 1.906 -2.102 1.882", "Zr 0.007 2.886 1.873", "Zr 0.007 2.886 -1.873", "Zr -0.015 0.021 -3.72", "Zr -0.015 0.021 3.72", "Zr 3.791 0.002 0", "Zr -3.888 -0.005 0", "Si -0.014 -2.736 -3.721", "Si -0.014 -2.736 3.721", "Si 3.776 -2.743 0", "Si -1.89 2.197 3.724", "Si -1.89 2.197 -3.724", "Si 0.019 -4.335 1.871", "Si 0.019 -4.335 -1.871", "Si 1.898 2.196 3.736", "Si 1.898 2.196 -3.736", "Si -3.855 -2.828 0"]}, "N bound to a vacancy on the Si site": {"place in the crystal, Å": [-1.885, 0.775, -0.94], "nearest atoms, from there": ["N 0 0.885 0", "Si 0 -1.591 1.811", "Si 0 -1.591 -1.811", "Zr 1.69 0.656 -1.695", "Zr -1.69 0.656 -1.695", "Zr 1.69 0.656 1.695", "Zr -1.69 0.656 1.695", "Zr 0 2.914 0", "Zr 1.9 -2.298 0", "Zr -1.9 -2.298 0", "Si 0 -0.032 -3.718", "Si 0 -0.032 3.718", "Si -3.722 -0.002 0", "Si 3.722 -0.002 0", "Si 1.889 3.437 -1.875", "Si -1.889 3.437 -1.875", "Si 1.889 3.437 1.875", "Si -1.889 3.437 1.875", "Si -3.75 -1.555 1.873", "Si 3.75 -1.555 1.873", "Si -3.75 -1.555 -1.873", "Si 3.75 -1.555 -1.873", "Zr 0 2.759 -3.747", "Zr 0 2.759 3.747", "Zr -3.772 2.763 0", "Zr 3.772 2.763 0"]}}, "run_times": ["r²SCAN relaxation of the perfect crystal in our DFT code (4 atoms): 30 s on 8 vCPUs (AMD EPYC).", "r²SCAN relaxations from several starts, without symmetry, in our DFT code, 4 runs (64 to 65 atoms): 420 to 1,969 s each on 16 vCPUs (AMD EPYC, AMD EPYC 9755, Intel Xeon, Intel Xeon 6975P-C).", "r²SCAN relaxation in our DFT code, 6 runs (192 to 193 atoms): 312 to 946 s each on 16 vCPUs (AMD EPYC, Intel Xeon, Intel Xeon 6975P-C, Intel Xeon Platinum 8488C).", "r²SCAN search for lower electronic states in our DFT code, 3 runs (64 to 65 atoms): 278 to 617 s each on 16 vCPUs (AMD EPYC, Intel Xeon, Intel Xeon 6975P-C).", "PBEsol stresses of the perfect crystal, for its volume, in our DFT code (4 atoms): 48 s on 8 vCPUs (AMD EPYC).", "PBEsol search for lower electronic states in our DFT code, 3 runs (64 to 65 atoms): 196 to 241 s each on 16 vCPUs (AMD EPYC, Intel Xeon 6975P-C).", "RPBE stresses of the perfect crystal, for its volume, in our DFT code (4 atoms): 43 s on 8 vCPUs (AMD EPYC).", "RPBE search for lower electronic states in our DFT code, 3 runs (64 to 65 atoms): 249 to 408 s each on 16 vCPUs (Intel Xeon 6975P-C).", "r²SCAN residual resistivity in our DFT code, 8 runs (64 to 193 atoms): 132 to 1,222 s each on 16 vCPUs (AMD EPYC, Intel Xeon, Intel Xeon 6975P-C).", "PBEsol residual resistivity in our DFT code, 3 runs (192 to 193 atoms): 342 to 677 s each on 16 vCPUs (AMD EPYC, AMD EPYC 9755, Intel Xeon 6975P-C).", "RPBE residual resistivity in our DFT code, 2 runs (192 to 193 atoms): 451 to 600 s each on 16 vCPUs (Intel Xeon 6975P-C).", "LAK stresses of the perfect crystal, for its volume, in our DFT code (4 atoms): 58 s on 8 vCPUs (Intel Xeon).", "LAK residual resistivity in our DFT code, 3 runs (192 to 193 atoms): 328 to 872 s each on 16 vCPUs (AMD EPYC, AMD EPYC 9755).", "r²SCAN single point on the perfect supercell in our DFT code, 2 runs (64 to 192 atoms): 29 to 77 s each on 16 vCPUs (AMD EPYC, Intel Xeon 6975P-C).", "PBEsol single point on the perfect supercell in our DFT code (192 atoms): 50 s on 16 vCPUs (Intel Xeon 6975P-C).", "RPBE single point on the perfect supercell in our DFT code (192 atoms): 84 s on 16 vCPUs (Intel Xeon).", "r²SCAN stresses of the perfect crystal, for its volume, in our DFT code (4 atoms): 56 s on 8 vCPUs (Intel Xeon).", "RPBE residual resistivity in our DFT code, in which at least one calculation stopped for want of memory: 291 s on 16 vCPUs (Intel Xeon).", "RPBE residual resistivity in our DFT code (192 atoms): 20 s on one H100."]}